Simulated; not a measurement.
{"formula": "Pb5H2Cl12", "space_group": "P-1", "property": "orbital make-up of the electronic states", "method": {"name": "r²SCAN+rVV10, with Löwdin's projections of the states", "program": "our DFT code", "known_error": "In our tests on 61 crystals, our DFT code and VASP agreed within 0.05 eV on a centre and 1 point on a share nine times in ten, but another choice of orbitals often changes a share by 10 to 60% of itself, and typically moves a centre by 0.1 eV, or by 0.3 for an early metal's d and 0.7 for a metal's p."}, "notes": ["Our DFT code projects the states on free atoms' orbitals, made orthogonal by Löwdin's method, and our own script averages over energy, so counts and shares are approximate.", "A shell's centre is the mean energy of the middle 80% of its filled states, over all its element's atoms, and its marks are the means around their 10% and 90% points. Its count includes its share of the bonds, so a formally empty shell has one too.", "Energies are from the valence-band top, and states are counted down to −12 eV, or −17 for Pb 6s, Pb 6p and Cl 3p. A shell may have gaps between its marks, so its centre is a mean and needn't be a level. Weight in a distant band can pull a mark far out, and the centre too.", "The shares of the highest filled and the lowest empty state are means over any states that are degenerate with them. Those within 0.3 eV can differ, since a flatter band nearby can outweigh that state.", "The rest of the states lies in shells that aren't named, such as most elements' outer s, or in no orbital, as between the atoms.", "These states are calculated without spin–orbit coupling, which would split Pb 6p.", "The remaining notes are on the crystal's structure and ground state.", "Without spin–orbit coupling, the gap in r²SCAN+rVV10 of a halide of Tl or Pb is typically about 10% too narrow.", "With spin–orbit coupling a gap in r²SCAN+rVV10 is usually too narrow, so it needn't be nearer the real one than the gap without."], "caution": "The crystal's structure or ground state is in some doubt; see the notes after the results.", "structure": {"cell": {"a": 7.081, "b": 8.681, "c": 9.118, "alpha": 101.28, "beta": 99.69, "gamma": 110.8}, "sites": [["Pb", "1a", 0, 0, 0], ["Pb", "2i", 0.3227, 0.6407, 0.6609], ["Pb", "2i", 0.322, 0.6531, 0.1699], ["H", "2i", 0.1112, 0.1242, 0.4046], ["Cl", "2i", -0.0731, 0.012, 0.3122], ["Cl", "2i", 0.0741, 0.6789, 0.8987], ["Cl", "2i", 0.0886, 0.6733, 0.3998], ["Cl", "2i", 0.3786, 0.3085, 0.0325], ["Cl", "2i", 0.3843, 0.3137, 0.5423], ["Cl", "2i", 0.5971, 0.998, 0.778]], "relaxed_in": "r²SCAN+rVV10", "starting_structure": "a calculated one from the Alexandria database"}, "values": {"filled_shells": {"Pb 6s": {"electrons_per_atom": 2.0, "centre_eV": -5.85, "lower_mark_eV": -7.3, "upper_mark_eV": -0.5}, "Pb 6p": {"electrons_per_atom": 1.2, "centre_eV": null, "lower_mark_eV": null, "upper_mark_eV": -1.5}, "H 1s": {"electrons_per_atom": 0.5, "centre_eV": -5.57, "lower_mark_eV": -6.1, "upper_mark_eV": -4.9}, "Cl 3p": {"electrons_per_atom": 5.4, "centre_eV": -1.68, "lower_mark_eV": -3.9, "upper_mark_eV": -0.5}}, "shares_within_0.3_eV_of_the_valence_band_top_percent": {"Cl 3p": 81, "Pb 6s": 17, "Pb 6p": 1, "the rest": 1}, "shares_within_0.3_eV_of_the_conduction_band_bottom_percent": {"Pb 6p": 79, "Cl 3p": 8, "H 1s": 1, "the rest": 13}, "shares_of_the_highest_filled_state_percent": {"Cl 3p": 78, "Pb 6s": 21, "Pb 6p": 1, "the rest": 1}, "shares_of_the_lowest_empty_state_percent": {"Pb 6p": 80, "Cl 3p": 7, "Pb 6s": 1, "the rest": 12}}, "ground_state": {"method": "r²SCAN+rVV10", "program": "our DFT code", "energy_above_hull_meV_per_atom": 65, "magnetic_order": "none"}, "notes_on_the_results": {"notes": ["Part of Pb 6p lies far down, among the s bands, which pull its lower mark down to −14.0 eV, and can pull its centre too, which comes out at −4.20 eV, so neither is given as a value.", "The remaining notes are on the crystal's structure and ground state.", "The crystal's relaxation moved far from the starting structure."]}, "run_times": {"this_property": ["Our DFT code, r²SCAN+rVV10 single point with density of states (19 atoms, 48 k-points, 441-point k-mesh for the density of states): 2.0 min on 16 vCPUs (Intel Xeon)."]}}